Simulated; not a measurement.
{"formula": "C10H13ClO2", "space_group": "P2_1", "property": "effective masses", "method": {"name": "r²SCAN+rVV10 without spin–orbit coupling or phonons, as the bare bands' conductivity masses, averaged over each edge's carriers at 300 K", "program": "The DFT code and BoltzTraP2 26.3.1"}, "notes": ["A carrier's mass is the harmonic mean over directions.", "The distance to the next band is the least at one k-point, among the states within 0.1 eV of the edge.", "Values are capped at 50 mₑ. A heavier mass is only rough, and the interpolation's noise can make it far too light.", "Coordinates of k are in the reciprocal axes of the conventional cell.", "The remaining notes are on the crystal's structure and ground state.", "In a crystal of molecules, the gap in r²SCAN+rVV10 was typically 35 to 45% narrower than by G₀W₀ in our tests."], "structure": {"cell": {"a": 5.906, "b": 8.678, "c": 9.475, "beta": 106.32}, "sites": [["C", "2a", 0.0179, 0, 0.3369], ["C", "2a", 0.0536, 0.0901, 0.0932], ["C", "2a", 0.111, 0.585, 0.2122], ["C", "2a", 0.1429, 0.089, 0.246], ["C", "2a", 0.168, 0.1694, 0.0055], ["C", "2a", 0.311, 0.8404, 0.7023], ["C", "2a", 0.3501, 0.1698, 0.311], ["C", "2a", 0.3628, 0.2905, 0.5342], ["C", "2a", 0.375, 0.2499, 0.0743], ["C", "2a", 0.469, 0.2526, 0.2266], ["H", "2a", -0.0838, 0.3816, 0.6479], ["H", "2a", 0.1075, 0.5274, 0.9563], ["H", "2a", 0.1706, 0.4933, 0.7183], ["H", "2a", 0.0833, 0.463, 0.1843], ["H", "2a", 0.1414, 0.6006, 0.3302], ["H", "2a", 0.0445, 1.0502, 0.4458], ["H", "2a", 0.1699, 0.2947, 0.5018], ["H", "2a", 0.1701, 0.8079, 0.7503], ["H", "2a", 0.2641, 0.6267, 0.18], ["H", "2a", 0.2542, 0.8171, 0.585], ["H", "2a", 0.3377, 0.9647, 0.7191], ["H", "2a", 0.4308, 0.4007, 0.5073], ["H", "2a", 0.427, 0.2696, 0.6522], ["O", "2a", 0.094, 0.1729, 0.8568], ["O", "2a", 0.4425, 0.1652, 0.4621], ["Cl", "2a", 0.5193, 0.3498, 0.9662]], "relaxed_in": "r²SCAN+rVV10", "starting_structure": "a measured one from the Crystallography Open Database"}, "values": {"electron_mass_mₑ": 6.5, "electron_masses_by_direction_mₑ": {"along a": 3.0, "along b": 11, "normal to the ab plane": 31}, "electron_density_of_states_mass_mₑ": 9.8, "effective_density_of_conduction_states_at_300_K_per_cm3": 7.7e+20, "conduction_bottom_at": "near k = (0.38, 0, −0.62)", "distance_to_the_next_conduction_band_eV": 0.0, "hole_mass_mₑ": 5.4, "hole_masses_by_direction_mₑ": {"along a": 2.7, "along b": 5.8, "normal to the ab plane": "over 50"}, "hole_density_of_states_mass_mₑ": 5.9, "effective_density_of_valence_states_at_300_K_per_cm3": 3.6e+20, "valence_top_at": "zone-boundary point k = (0.5, 0, −0.5)", "distance_to_the_next_valence_band_eV": 0.0}, "ground_state": {"method": "r²SCAN+rVV10", "program": "dft", "energy_above_hull_meV_per_atom": 197, "magnetic_order": "none"}, "notes_on_the_results": {"notes": ["Holes, whose edge lies at the zone-boundary point k = (0.5, 0, −0.5): 2.66 mₑ along a, 5.76 along b and 110 normal to the ab plane, with a harmonic mean of 5.38. Their density-of-states mass, with all bands and valleys, is 5.94 mₑ. At the edge's own wavevector, the next band lies 0.15 eV lower. Among the states within 0.1 eV of the edge, that vertical distance falls to zero.", "The remaining notes are on the crystal's structure and ground state.", "Its volume ends 9% smaller than in the measured structure from which it began. The calculation leaves out thermal and zero-point expansion."], "on_the_method": {"known_error": "We have no test on crystals of molecules or on bands as narrow as its electrons' and holes', whose masses depend strongly on the functional, and whose real carriers often hop as small polarons."}}, "run_times": {"this_property": ["r²SCAN+rVV10 single point with band energies, 6 runs (52 atoms, 24 k-points): from 5 s (bands at 1 k-point) to 68 s (bands at 320 k-points) on 16 vCPUs (AMD EPYC), summing to 3.7 min.", "BoltzTraP2, band interpolation and Boltzmann transport (52 atoms, 4 bands, 446 irreducible k-points): 3 s on 4 vCPUs (Intel Xeon).", "Together these used 60 vCPU-minutes."]}}